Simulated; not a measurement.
{"material": "an amorphous solid of 3.9% Ag, 33.6% Sb, 62.5% Te by atoms", "nominal_atomic_percent": {"Ag": 3.9, "Sb": 33.6, "Te": 62.5}, "how_its_cells_were_made": "The learned potential PET-MAD-S 1.6 cooled 6 melts of about 101 atoms (starting temperature 900 to 1100 K) at 7.4 to 8.5 K/ps, under 1 GPa and with its pressure corrected to DFT's, to 45% of their starting temperature, and then to 300 K in a few ps. VASP, in r²SCAN+rVV10 without spin, then relaxed each glass's atoms and volume at 0 K. The melts were cooled under a load, which was chosen to bring six trial glasses near their measured densities. So fast a quench leaves more disorder than a real glass has, and the composition may really crystallise or unmix.", "cell": "Number 4 of 6. One cell's values scatter about the glass's.", "atoms_in_the_cell": {"Ag": 4, "Sb": 34, "Te": 64}, "structure": {"method": "A learned potential's quench, last relaxed in r²SCAN+rVV10 by our DFT code.", "cubic_cell_side_angstrom": 15.387, "positions_angstrom": {"Ag": [[0.66, 5.52, 2.9], [8.63, 2.36, 5.41], [7.58, 11.4, 5.09], [9.66, 6.26, 14.99]], "Sb": [[3.63, 3.52, 1.46], [1.32, 0.65, 3.77], [13.95, 8.36, 12.91], [6.11, 12.83, 13.63], [1.49, 2.18, 0.03], [8.1, 4.5, 8.37], [8.22, 3.68, 2.67], [4.15, 2.32, 9.31], [2.3, 13.75, 15.27], [2.34, 6.6, 9.29], [1.19, 9.67, 5.1], [11.11, 0.35, 1.52], [8.94, 8.04, 7.15], [6.34, 8.44, 13.95], [13.18, 13.37, 13.98], [2.81, 11.21, 3.22], [5.9, 0.54, 10.74], [10.44, 0.84, 9.1], [14.32, 11.38, 5.82], [6.56, 1.31, 14.67], [5.47, 0.67, 4.29], [11.86, 4.67, 13.72], [1.39, 10.69, 10.85], [7.71, 11.63, 9.8], [4.75, 9.01, 11.52], [9.55, 11.88, 1.57], [1.12, 1.47, 11.82], [12.82, 7.97, 4.5], [4.48, 6.54, 3.0], [11.0, 12.26, 11.63], [12.43, 12.88, 7.99], [11.36, 6.55, 9.61], [11.91, 4.44, 2.8], [8.26, 8.02, 3.02]], "Te": [[5.49, 9.56, 5.74], [2.44, 2.21, 5.84], [4.2, 5.73, 7.35], [13.52, 5.94, 11.43], [10.12, 14.27, 7.11], [12.08, 2.4, 7.3], [2.83, 3.68, 11.35], [15.11, 8.63, 2.88], [9.75, 5.33, 4.43], [2.25, 8.74, 12.77], [9.74, 14.06, 15.12], [13.72, 8.82, 7.04], [0.6, 12.51, 8.11], [13.81, 5.23, 4.74], [14.65, 14.93, 7.51], [0.49, 13.24, 13.07], [10.02, 4.22, 10.45], [8.04, 6.45, 12.75], [5.56, 9.18, 2.47], [7.31, 6.0, 1.24], [7.09, 13.12, 7.41], [14.36, 14.73, 4.76], [10.2, 2.68, 15.33], [0.64, 3.06, 7.78], [4.85, 11.86, 11.24], [0.77, 4.42, 13.94], [14.09, 9.97, 10.63], [11.37, 9.3, 13.56], [5.82, 5.0, 9.89], [9.47, 8.19, 10.98], [0.73, 12.55, 1.93], [2.5, 6.5, 4.98], [12.82, 10.87, 0.0], [0.13, 5.77, 7.69], [4.42, 0.43, 1.71], [13.78, 15.15, 0.7], [11.64, 6.97, 1.39], [14.14, 2.36, 10.5], [2.59, 6.21, 0.87], [2.37, 15.38, 9.8], [12.47, 2.08, 12.73], [3.46, 13.34, 5.03], [7.04, 12.75, 2.73], [11.12, 13.11, 3.57], [6.54, 8.98, 8.37], [5.39, 3.84, 14.68], [8.12, 15.16, 3.75], [4.14, 11.63, 15.28], [13.03, 10.96, 3.2], [4.38, 0.17, 13.15], [8.68, 13.91, 11.33], [6.09, 3.45, 4.58], [8.04, 10.63, 13.7], [2.35, 9.35, 8.5], [12.74, 14.21, 10.49], [7.79, 2.07, 12.18], [10.53, 10.79, 9.2], [4.38, 12.04, 7.3], [9.92, 10.05, 5.59], [7.83, 1.69, 8.03], [15.33, 2.73, 2.35], [13.96, 5.61, 0.08], [6.92, 7.02, 5.3], [11.22, 1.72, 4.77]]}}, "density": {"method": "The volume that VASP's r²SCAN+rVV10 gave after the learned potential's quench.", "known_error": "It was about 4% under the measured density in 32 chalcogenide glasses and films.", "g_per_cm3": 5.81}, "thermal_conductivity": {"method": "Calculated by the harmonic theory of Allen and Feldman, in r²SCAN+rVV10 without spin, by our plane-wave PAW DFT code. That relaxed the cell's atoms again at its volume, to 0.003 eV/Å, and found its force constants by perturbation theory, at 420 eV and Γ. They were interpolated to 4×4×4 wavevectors, with the long-ranged forces of the Born charges. A mode's diffusivity sums its couplings to the others by the heat flux, and we gave that sum's delta function a Gaussian's standard deviation of 0.25 meV, which is four spacings of the lower half of the modes. The modes have Bose–Einstein statistics, and the structure is frozen at every temperature. Anharmonicity, the long free paths of sound waves, any electrons' heat and a film's interfaces are left out.", "known_error": "It usually reads low, and it failed its check on changes. For about 35 chalcogenide glasses and films at room temperature, it gave a median of about 0.75 of the measured value, and 0.6 to 1.15 for eight in ten. Most bulk selenides read about 0.7, as did Ge₂Sb₂Te₅, the best-measured film, while one laboratory's films and two Te-rich glasses mostly read high. It followed the changes among bulk Ge–Ga–Se glasses, but among like tellurides it did worse than assuming none. Other temperatures are unchecked, and many such glasses soften or crystallise below 600 K.", "at_300_k_w_per_m_k": 0.137, "along_x_y_and_z_at_300_k_w_per_m_k": [0.148, 0.131, 0.132], "by_temperature_w_per_m_k": {"100 K": 0.129, "150 K": 0.133, "200 K": 0.135, "250 K": 0.136, "300 K": 0.137, "400 K": 0.137, "500 K": 0.138, "600 K": 0.138}}, "dielectric_response": {"method": "Perturbation theory in r²SCAN+rVV10 by our DFT code, on one shifted k-point, with the ions' part from the harmonic modes at Γ. One soft mode can dominate that part in a cell.", "known_error": "These weren't checked against measurements, and defect levels in a quenched cell's gap can inflate them. In 99 chalcogenide cells the electronic constant was a median 6% above that of a method in VASP, and the static one 9%. In this cell, the program warned that the k-points may be too few for this response.", "electronic_dielectric_constant": 18.7, "static_dielectric_constant": 42.2, "mean_born_charges_e": {"Ag": 1.0, "Sb": 2.47, "Te": -1.38}}, "run_times": ["r²SCAN+rVV10 relaxation, perturbation theory with a field and Allen–Feldman sums in our DFT code (102 atoms): 5,565 s on 16 vCPUs (AMD EPYC)."]}